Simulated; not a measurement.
{"formula": "FeIn3Ti2O10", "space_group": "P2_1", "property": "surface energy and band edges", "of": {"face": "(0 0 1)", "terminations": ["0.5 O (out of 3 O), with FeTi2O4 at 2.02 Å beneath it as cut", "2.5 O (out of 3 O), with 3 In at 1.02 Å beneath it as cut"]}, "method": {"name": "r²SCAN+U (U = 2.5 eV on Fe and 1.4 eV on Ti) on a slab", "program": "dft"}, "notes": ["The cut shares one plane's atoms unevenly between the two sides, and a face that ends in a whole plane can have very different values.", "The slab's two sides differ, so its energy and stress are their means, and any pair of numbers is in the order of the terminations.", "With a U, the d or f electrons at a face may have several states, and no other was sought.", "The slab is bare and stoichiometric. A learned potential (PET-OMat) chose its cut.", "The remaining notes are on the crystal's structure and ground state.", "In our tests on oxides, the gap in r²SCAN with a U missed measured ones by 0.5 eV on average, and was about as often too wide as too narrow.", "r²SCAN+U can choose the wrong magnetic order, or give one to a crystal that really has none."], "caution": "Some of these results are doubtful; see the notes after them.", "values": {"mean_surface_energy_J_per_m2": null, "ionisation_energy_eV": null, "electron_affinity_eV": null}, "structure": {"cell": {"a": 5.925, "b": 10.119, "c": 6.411, "beta": 107.94}, "sites": [["Fe", "2a", 0.1901, 0, 0.493], ["In", "2a", 0.2289, 0.823, 0.9968], ["In", "2a", 0.2489, 0.153, 0.0027], ["In", "2a", 0.2712, 0.4882, 0.005], ["Ti", "2a", 0.2572, 0.6575, 0.5006], ["Ti", "2a", 0.303, 0.3101, 0.5093], ["O", "2a", 0.0531, 0.1985, 0.5031], ["O", "2a", 0.1061, 0.9881, 0.1641], ["O", "2a", 0.1411, 0.6559, 0.1689], ["O", "2a", 0.1431, 0.4727, 0.5005], ["O", "2a", 0.168, 0.32, 0.1714], ["O", "2a", 0.3359, 0.9888, 0.8323], ["O", "2a", 0.3601, 0.6562, 0.8321], ["O", "2a", 0.374, 0.8381, 0.4965], ["O", "2a", 0.3886, 0.3202, 0.8311], ["O", "2a", 0.4372, 0.1208, 0.494]], "relaxed_in": "r²SCAN+U (U = 2.5 eV on Fe and 1.4 eV on Ti)", "starting_structure": "a calculated one from the Materials Project", "slab": {"atoms": 128, "thickness_A": 24.4, "surface_cell": {"a": 5.93, "b": 10.12, "gamma": 90.0}}}, "ground_state": {"method": "r²SCAN+U", "program": "dft", "energy_above_hull_meV_per_atom": 11, "magnetic_order": "antiferromagnetic"}, "notes_on_the_results": {"notes": ["As cut, the slab has an electric field inside, from a polar cut or from charge that passes between its sides, and it wasn't relaxed. Another termination of this face needn't have one. Such a field tilts a slab's levels, and makes its energy depend on its thickness. So its figures are unreliable, and none is given as a value.", "The cut breaks 5.0 In–O (2.19 to 2.31 Å), 5.0 Ti–O (2.02 to 2.07 Å) and 3.3 Fe–O (2.02 to 2.08 Å) bonds per nm², for the two new faces together."], "on_the_method": {"known_error": "None applies, since it gives no value."}}, "run_times": {"this_property": ["The learned potential PET-OMat, first guess at the structure, which DFT may not use (64 atoms): 8 s on 4 vCPUs (Intel Xeon).", "The learned potential PET-OMat, screening and relaxations of candidate slabs, 7 runs: from 8 s (at most 96 atoms) to 14 min (at most 200 atoms, 11 faces) on 16 vCPUs, summing to 24 min.", "r²SCAN+U relaxation in a fixed cell, 8 runs (spin-polarised, cell with vacuum): from 2.4 min (192 atoms, 2 k-points, 7 steps) to 12 min (320 atoms, 2 k-points, 8 steps) on 16 vCPUs, summing to 48 min.", "r²SCAN+U single point, 19 runs (spin-polarised): from 31 s (64 atoms, 28 k-points) to 19 min (320 atoms, 4 k-points, cell with vacuum) on 16 vCPUs, summing to 1.8 h.", "r²SCAN+U single point, 2 runs (spin-polarised, cell with vacuum): 43 min (192 atoms, 50 k-points) and 43 min (128 atoms, 60 k-points) on 32 vCPUs (Intel Xeon).", "r²SCAN+U single point with band energies, 2 runs (320 atoms, 4 k-points, bands at 9 k-points, spin-polarised, cell with vacuum): 8.6 to 9.0 min each on 32 vCPUs (AMD EPYC).", "r²SCAN+U single point with band energies, 3 runs (spin-polarised): from 33 s (64 atoms, 12 k-points, bands at 1 k-point) to 13 min (192 atoms, 4 k-points, bands at 12 k-points, cell with vacuum) on 16 vCPUs (Intel Xeon), summing to 25 min.", "HSE06 single point with band energies (64 atoms, 8 k-points, bands at 2 k-points, spin-polarised): 98 s on 32 vCPUs (AMD EPYC).", "HSE06 single point, 2 runs (128 atoms, 2 k-points, spin-polarised, cell with vacuum): 6.7 to 10 min each on 16 vCPUs (Intel Xeon).", "Together these used 114 vCPU-hours.", "These runs were for 7 cuts of its faces together."]}}